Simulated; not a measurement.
{"formula": "Ag2P3", "space_group": "C2/m", "property": "elastic stiffness", "method": {"name": "r²SCAN, from the stresses under strains of about 1% with the atoms relaxed, at 0 K", "program": "dft", "known_error": "In our tests of r²SCAN on semiconductors and insulators without moments, the bulk modulus was typically 6% from the measured one (167 crystals), and the shear modulus 4%, mostly too high (57)."}, "notes": ["The constants are the independent ones, in Voigt's notation, with x along a and y in the plane of a and b.", "The first three moduli are a polycrystal's, as Hill's means of Reuss's and Voigt's bounds, and they give the sound speeds and the Debye temperature. The hydrostatic bulk modulus is a single crystal's, in the limit of zero pressure. The minimum conductivity is Cahill's estimate of what vibrations alone would carry in the same solid fully disordered, at high temperature, and isn't the crystal's.", "An elastically stable crystal can still have unstable vibrations."], "caution": "Some of these results are doubtful; see the notes after them.", "structure": {"cell": {"a": 5.984, "b": 14.839, "c": 4.681, "beta": 109.64}, "sites": [["Ag", "4e", 0.25, 0.25, 0], ["Ag", "4h", 0, 0.1007, 0.5], ["P", "4i", 0.32, 0, 0.0256], ["P", "8j", 0.1698, 0.3814, 0.6846]], "relaxed_in": "r²SCAN", "starting_structure": "a calculated one, made by putting other elements into a structure from the Materials Project or the Crystallography Open Database and relaxing it with the learned potential PET-OMat"}, "values": {"bulk_modulus_GPa": 74.6, "shear_modulus_GPa": 20.9, "young_modulus_GPa": 57.4, "poisson_ratio": 0.37, "elastically_stable": true, "elastic_constants_GPa": {"C11": 158, "C12": 40.8, "C13": 50.1, "C22": 147, "C23": 66.7, "C33": 85.6, "C44": 35.6, "C55": 29.8, "C66": 4.0, "C15": -23.0, "C25": 3.4, "C35": -7.5, "C46": 2.9}, "density_g_per_cm3": 5.24, "hydrostatic_bulk_modulus_GPa": 70.8, "bulk_modulus_bounds_GPa": [70.8, 78.5], "shear_modulus_bounds_GPa": [12.4, 29.4], "universal_anisotropy_index": 7.0, "bulk_over_shear_modulus": 3.57, "young_moduli_along_x_y_z_GPa": [116, 92.0, 48.0], "linear_compressibilities_along_x_y_z_per_TPa": [3.91, 1.76, 8.45], "longitudinal_sound_speed_km_per_s": 4.42, "transverse_sound_speed_km_per_s": 2.0, "mean_sound_speed_km_per_s": 2.25, "debye_temperature_K": 249, "minimum_lattice_thermal_conductivity_W_per_m_K": 0.65}, "measured": ["Measured on Ag2P3 (phase not stated): density 4.63 g/cm³ (293 K)."], "ground_state": {"method": "r²SCAN", "program": "dft", "energy_above_hull_meV_per_atom": 14, "magnetic_order": "none"}, "notes_on_the_results": {"notes": ["The crystal is so anisotropic that its polycrystal's shear modulus, and what follows from that, is only a rough guide.", "The remaining notes are on the crystal's structure and ground state.", "At its size, the gap in r²SCAN is typically 20 to 40% too narrow, by our tests, and can be under half the real one."]}, "run_times": {"this_property": ["r²SCAN relaxation in a fixed cell for the elastic constants, 4 runs (10 atoms, 280 k-points, 4 steps): 21 to 58 s each on 4 vCPUs, summing to 3.1 min.", "r²SCAN relaxation in a fixed cell for the elastic constants, 5 runs (10 atoms, 280 k-points): from 7 s (2 steps) to 38 s (5 steps) on 16 vCPUs (AMD EPYC), summing to 1.9 min.", "Together these used 43 vCPU-minutes."]}}